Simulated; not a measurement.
{"formula": "MgZn2WO6", "space_group": "R3", "property": "piezoelectric response", "method": {"name": "r²SCAN, from the Berry phases and stresses of strained cells, the Born charges and the vibrations at Γ, at 0 K", "program": "dft", "known_error": "In our tests of r²SCAN on three crystals like wurtzite, d₃₃ was 2 to 20% from the measured one, and a soft crystal's coefficients, or those whose electrons' and atoms' parts largely cancel, can be much further off."}, "notes": ["The coefficients are the independent ones of one domain, in Voigt's notation, with x along a and y in the plane of a and b. e is for a held strain, and d for a free crystal. Both change sign in the inverted crystal.", "The values leave out spin–orbit coupling.", "The remaining notes are on the crystal's structure and ground state.", "In a wide-gap oxide of Ti, V, Nb, Ta, Mo or W, the gap in r²SCAN is typically 0 to 15% below the measured edge of absorption, by our tests."], "structure": {"cell": {"a": 5.166, "c": 13.817}, "sites": [["Mg", "3a", 0, 0, 0], ["Zn", "3a", 0, 0, 0.2451], ["Zn", "3a", 0, 0, 0.709], ["W", "3a", 0, 0, 0.4974], ["O", "9b", 0.0178, 0.7167, 0.5931], ["O", "9b", 0.0376, 0.3449, 0.0958]], "relaxed_in": "r²SCAN", "starting_structure": "a calculated one from the Alexandria database"}, "values": {"largest_longitudinal_e_C_per_m2": 1.68, "largest_longitudinal_d_pC_per_N": 8.9, "largest_shear_d_pC_per_N": 11.4, "size_of_hydrostatic_d_pC_per_N": 2.9, "largest_longitudinal_g_mV_m_per_N": 26.4, "largest_thickness_coupling_k2_percent": 3.4, "largest_shear_thickness_coupling_k2_percent": 5.3, "largest_clamped_film_e31f_C_per_m2": 1.04, "largest_harvesting_figure_GPa": 3.7, "e_C_per_m2": {"e11": -0.4, "e14": 0.06, "e15": -0.68, "e22": -0.04, "e31": 0.39, "e33": -1.68}, "d_pC_per_N": {"d11": -2.4, "d14": 1.4, "d15": -9.8, "d22": -0.7, "d31": 3.0, "d33": -8.9}, "elastic_constants_GPa": {"C11": 282, "C12": 121, "C13": 91.7, "C33": 250, "C44": 69.9, "C14": 6.9, "C15": 1.4}}, "ground_state": {"method": "r²SCAN", "program": "dft", "energy_above_hull_meV_per_atom": 65, "magnetic_order": "none"}, "notes_on_the_results": {"notes": ["The longitudinal e is largest in size along c, at −1.68 C/m². Of that, −0.16 comes from the electrons with the atoms held, and −1.52 from the atoms' shifts, to which the vibration at 161 cm⁻¹ (73% Zn and 23% O, by kinetic energy) gives −1.62.", "A plate's most nearly longitudinal thickness vibration has a coupling k² of up to 3.4%, with the plate's normal along c. Along it, the static permittivity with the cell held is 36.2, and the stiffness against stretching is 250 GPa. A shear thickness vibration's k² is up to 5.3%, with the normal along (x, y, z) = (0.25, 0.94, 0.22). Its motion is along (x, y, z) = (−0.35, −0.05, 0.93), with an e of 0.80 C/m² in size and a stiffness at zero field of 73.2 GPa. The static permittivity along that normal is 17.5.", "In a film that its substrate holds in the plane, the transverse coefficient e₃₁,f, which is the charge on its faces for a stretch in the plane, is up to 1.04 C/m² in size, with the film's normal along (x, y, z) = (0.22, 0.00, 0.98). With that normal, e₃₁,f is +1.04 C/m² for a stretch along (x, y, z) = (0.01, 1.00, 0.00), against +0.84 for one across that. Of the +1.04, +0.14 comes from the electrons with the atoms held, and +0.90 from the atoms' shifts, to which the vibration at 66 cm⁻¹ (85% Zn, by kinetic energy) gives +0.74. The harvesting figure e₃₁,f²/ε is up to 3.7 GPa, with the normal along (x, y, z) = (−0.37, 0.75, 0.54), where e₃₁,f is 0.87 C/m² in size and the film's relative permittivity is 23.2.", "In size, the largest longitudinal d is 8.9 pC/N, along c. The largest voltage coefficient g of a plate with electrodes on its faces, which is d over the free crystal's permittivity, both along its normal, is 26.4 mV m/N, along (x, y, z) = (−0.36, 0.76, 0.54). The largest shear coefficient of any cut is 11.4 pC/N in size, with the field along (x, y, z) = (0.64, 0.64, 0.43), and the shear in a plane that contains the field. The hydrostatic coefficient, which is the polarisation that an equal pressure on all sides gives, is 2.9 pC/N in size. For a field along the polar axis, in whichever sense gives the larger result, the least of the three principal strain coefficients is −3.0 pC/N."]}, "run_times": {"this_property": ["r²SCAN DFPT Γ-point phonons, permittivity and Born charges with their ground state (10 atoms, 98 k-points, further k-points of its own for the field's response): 35 s on 16 vCPUs (Intel Xeon).", "r²SCAN single point with Berry-phase polarisation, 5 runs (10 atoms, 5×5×5 k-mesh): 16 to 22 s each on 4 vCPUs (Intel Xeon), summing to 1.7 min.", "Together these used 16 vCPU-minutes."]}}